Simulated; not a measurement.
{"formula": "Hf2TiS6", "space_group": "C2/m", "property": "point defect", "of": {"defect": "V on Hf's site"}, "method": {"name": "HSE06 supercell at one k-point, with the atoms held where r²SCAN+rVV10 left them after a search in PBEsol, and corrected for its size", "program": "VASP 6.6.1, with our DFT code for the band gap and the permittivities, and pydefect 0.10.1 for the correction", "known_error": "Twelve levels of V to Ni in five semiconductors, none an oxide or halide, lay 0.2 eV too near the valence band on average and up to 0.75."}, "notes": ["Charges from +1 to −1 were calculated, in a supercell of 54 atoms whose images lie 10.7 Å apart. There, at one mean-value k-point, away from Γ, VASP relaxed 15 defect structures with PBEsol, and then, with r²SCAN+rVV10, the best at each charge that the defect held. A relaxation stops, often at its first step in the second functional, once it is predicted to gain under 4 meV more in the first or 8 meV in the second, and that gain is counted. One that runs out of steps may have up to 50 meV left. The size correction (after Kumagai and Oba) uses a static permittivity of 6 to over 200 by axis.", "Where V has a partly filled d or f shell, its levels are less sure, since its structures and spins come from semilocal functionals, and a hybrid too can misplace such a shell.", "Only the nearest neighbours are listed, so longer bonds may be left out."], "caution": "The crystal's structure or ground state is in some doubt; see the notes after the results.", "values": {"host_band_gap_eV": 1.31, "stable_charges": [0, -1], "transition_levels": [{"charges": "0/-1", "above_valence_band_eV": 0.37, "below_conduction_band_eV": 0.94}]}, "structure": {"cell": {"a": 13.21, "b": 3.564, "c": 8.495, "beta": 105.65}, "sites": [["Hf", "4i", 0.3342, 0, 0.6719], ["Ti", "2a", 0, 0, 0], ["S", "4i", 0.0262, 0, 0.2949], ["S", "4i", 0.306, 0, 0.3623], ["S", "4i", 0.3689, 0, 0.9778]], "relaxed_in": "r²SCAN+rVV10", "starting_structure": "a calculated one from the Alexandria database"}, "ground_state": {"method": "r²SCAN+rVV10", "program": "our DFT code", "energy_above_hull_meV_per_atom": 14, "magnetic_order": "none"}, "notes_on_the_results": {"notes": ["VASP then ran HSE06 on three of the defect's structures and on the perfect cell, with the atoms held. Those are the states that were stable in r²SCAN or might become so, with any other spin that lay lowest in PBEsol but that neither of the two could hold, and the hybrid hasn't tested any other charge. The valence-band top is the perfect cell's highest level, moved by r²SCAN's step from its k-point to the true top, and the gap of 1.3 eV is HSE06's by our DFT code. These values leave out spin–orbit coupling, which hardly changes the ground state's gap.", "As the Fermi level rises through the gap, the defect's charge goes from 0 to −1. (0/−1) lies 0.37 eV above the valence-band top and 0.94 eV below the conduction-band bottom. No positive state was found to be stable in the gap (though the crossing (+1/0) lies only 0.01 eV inside the valence band).", "Counting from the valence-band top, the study from r²SCAN+rVV10's energies, in the same gap, has (+1/0) at 0.38 eV; (0/−1) at 0.56 eV.", "At a charge of 0, with one unpaired electron and 83% of the atoms' spin on one V, it has 6 S at 2.20 to 2.73 Å, where Hf had 6 S at 2.51 to 2.56 Å. At a charge of −1, with two unpaired electrons and 91% of the atoms' spin on one V, it has 6 S at 2.41 to 2.51 Å, where Hf had 6 S at 2.51 to 2.56 Å.", "The remaining notes are on the crystal's structure and ground state.", "At its size, the gap in r²SCAN+rVV10 is typically 20 to 40% too narrow, by our tests, and can be under half the real one."]}, "run_times": {"this_property": ["Our DFT code, r²SCAN single point, 2 runs (9 atoms): 7 s (60 k-points) and 16 s (225 k-points) on 4 vCPUs (AMD EPYC).", "Our DFT code, r²SCAN single point with band energies (9 atoms, 120 k-points, bands at 206 k-points): 10 s on 16 vCPUs (AMD EPYC).", "Our DFT code, r²SCAN single point with band energies (9 atoms, 120 k-points, bands at 52 k-points): 15 s on 4 vCPUs (AMD EPYC).", "Our DFT code, HSE06 single point with band energies (9 atoms, 96 k-points, bands at 8 k-points): 60 min on 16 vCPUs (AMD EPYC).", "Our DFT code, r²SCAN single point with band energies (9 atoms, 135 k-points, bands at 4 k-points): 9 s on 4 vCPUs (AMD EPYC).", "Our DFT code, r²SCAN DFPT Γ-point phonons, permittivity and Born charges with their ground state (9 atoms, 225 k-points, further k-points of its own for the field's response): 67 s on 16 vCPUs (AMD EPYC).", "Our DFT code, r²SCAN DFPT Γ-point phonons with their ground state (9 atoms, 960 k-points): 1.7 min on 16 vCPUs (AMD EPYC).", "pydefect, finite-size charge corrections, 15 runs: 2 to 4 s each on 4 vCPUs, summing to 43 s.", "Its runs, timed or not, include those on the perfect crystal, and the semilocal search for the defect's structures."]}}